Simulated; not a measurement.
{"formula": "Ca2PdZn3Ga4", "space_group": "P-4m2", "property": "Bader charges", "method": {"name": "r²SCAN, with Bader's analysis of the density", "program": "our DFT code", "known_error": "In our tests on over 100 crystals, our DFT code's and VASP's mean charges of an element differed by 0.01 e in the median, and by about 0.3 e at most, in perchlorates, where our DFT code's match a calculation with all the electrons."}, "notes": ["Sites are numbered by element in the order of the structure's list, and are given only where an element's atoms differ by 0.05 e or more.", "A Bader charge is not an oxidation state: in a salt it's usually smaller, and in an alloy it also counts how the atoms share the space.", "Our own script averages the atoms' charges, and gives any maximum of the density on a bond between two like atoms of a non-metal or metalloid to those atoms.", "Electrons between the atoms, as in an electride, count as an atom's unless the density has a maximum there."], "values": {"mean_charges_e": {"Ca": 1.41, "Pd": -0.87, "Zn": -0.3, "Ga": -0.26}, "charges_of_unlike_sites_e": {"Zn1": -0.09, "Zn2": -0.41}, "mean_basin_volumes_Å3": {"Ca": 14.4, "Pd": 22.6, "Zn": 18.6, "Ga": 20.2}}, "structure": {"cell": {"a": 4.213, "c": 10.596}, "sites": [["Ca", "2g", 0, 0.5, 0.2471], ["Pd", "1a", 0, 0, 0], ["Zn", "1b", 0.5, 0.5, 0], ["Zn", "2g", 0, 0.5, 0.6375], ["Ga", "1c", 0.5, 0.5, 0.5], ["Ga", "1d", 0, 0, 0.5], ["Ga", "2g", 0, 0.5, 0.8701]], "relaxed_in": "r²SCAN", "starting_structure": "a calculated one from the Alexandria database"}, "ground_state": {"method": "r²SCAN", "program": "our DFT code", "energy_above_hull_meV_per_atom": 45, "magnetic_order": "none"}, "run_times": {"this_property": ["Our DFT code, r²SCAN single point with Bader charges (10 atoms, 486 k-points): 72 s on 4 vCPUs (AMD EPYC)."]}}